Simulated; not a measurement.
{"formula": "CrCmO4Cl", "space_group": "C2/m", "property": "band gap", "method": {"name": "HSE06, without phonons or spin–orbit coupling, but for the values that name the coupling", "program": "dft", "known_error": "We have no test on such magnets, and in our tests on four magnetic dioxides of actinides HSE06 missed the measured gap by 0.3 eV on average."}, "notes": ["HSE06's band edges were sought on its k-mesh, at points where the ground state's bands lie at or near their edges, and where its own levels pointed to a narrower gap. So a place that symmetry doesn't fix is usually taken from those bands, and is only rough.", "That is with the moments along c, and is only an estimate, since a magnet's band edges may be other states in the two methods.", "Coordinates of k are in the reciprocal axes of the conventional cell.", "The remaining notes are on the crystal's structure and ground state.", "Nearly all the compounds of Cm from which the hull is built are copies of like elements' compounds, so a missing competing phase is likelier than usual.", "r²SCAN can choose the wrong magnetic order, or give one to a crystal that really has none."], "values": {"band_gap_eV": 2.63, "gap_type": "indirect", "valence_top_at": "near k = (0, 0.58, 0)", "conduction_bottom_at": "zone-boundary point k = (0, 0, 0.5)", "least_direct_gap_eV": 2.93, "least_direct_gap_at": "zone-boundary point k = (0.5, 0.5, 0)", "band_gap_with_spin_orbit_eV": 2.52}, "structure": {"cell": {"a": 10.086, "b": 7.274, "c": 6.717, "beta": 104.93}, "sites": [["Cr", "4i", 0.1377, 0, 0.2665], ["Cm", "4i", 0.2752, 0, 0.8792], ["Cl", "4i", 0.4821, 0, 0.2397], ["O", "4i", 0.0266, 0, 0.7656], ["O", "4i", 0.2136, 0, 0.5095], ["O", "8j", 0.1858, 0.1792, 0.1461]], "relaxed_in": "r²SCAN", "starting_structure": "a guess, made by putting other elements into another crystal's structure, with its cell estimated from like compounds, by learned potentials and a fit to DFT's volumes"}, "ground_state": {"method": "r²SCAN", "program": "dft", "energy_above_hull_meV_per_atom": 0, "band_gap_eV": 1.73, "band_gap_with_spin_orbit_eV": 1.62, "magnetic_order": "antiferromagnetic"}, "notes_on_the_results": {"notes": ["The gap with spin–orbit coupling is HSE06's, less the 0.11 eV that the coupling takes from the gap in r²SCAN on this structure."]}, "run_times": {"this_property": ["HSE06 single point with band energies (14 atoms, 30 k-points, bands at 6 k-points, spin-polarised): 6.7 min on 16 vCPUs (Intel Xeon)."]}}